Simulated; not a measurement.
{"formula": "Sc4Co3Pt", "space_group": "Pmmm", "property": "relaxed structure and formation energy", "method": {"name": "r²SCAN", "program": "dft", "known_error": "On magnetic metals in our tests, it missed measured formation enthalpies by 0.08 eV per atom and volumes by 2% on average. Its competing phases and elements may have used one too. Put on one zero, their energies agreed within 0.13 meV per atom in nine of ten, but about one magnetic run in fifty ended in another state."}, "notes": ["A learned potential took the relaxation's first steps, and DFT finished it. No distortion of lower symmetry was looked for, except any that an order of spins or orbitals brings, so the crystal may be unstable against one.", "The values with spin–orbit coupling rest on a further run, with no atom moved and the spins started along c. All the others leave it out.", "The hull is built from a list of measured and predicted phases of these elements, in the same method. Most of those were relaxed by a learned potential and then loosely by DFT, which in a few left the potential's cell as it was.", "In our tests the cohesive energies of 22 transition metals missed by 0.4 eV per atom on average, and a compound carries its elements' errors in proportion.", "The states at the Fermi level are averaged over about 0.1 eV.", "A label such as Sc1 counts that element's sites, in the structure's order.", "The formation energy is relative to hcp Sc (ferromagnetic in r²SCAN, unlike the real metal; the moments lower that metal by about 40 meV per Sc atom), ferromagnetic fcc Co (lower in r²SCAN than its usual form) and fcc Pt.", "r²SCAN puts the magnetic metals Cr, Fe and Co too low in energy beside many of their compounds, so one that has been made can seem unstable, most of all where that element is among its competing phases. In our tests, the formation energies of CoSb, Co₂P, Zr₂Co, HfCo₂, FeGe, FeSi and Cr₃Si lay about 0.1 to 0.2 eV per atom above measured ones, but those of Pt's alloys with Cr or Fe (CrPt₃, FePt, FePt₃ and Fe₃Pt) lay about as far below.", "r²SCAN can give a metal moments that are too large, or that the real one lacks, and can choose the wrong order."], "values": {"formation_energy_eV_per_atom": -0.582, "energy_above_hull_meV_per_atom": 9, "cohesive_energy_eV_per_atom": 5.08, "band_gap_eV": 0.0, "states_at_fermi_level_per_eV_per_atom": 0.34, "unenhanced_sommerfeld_coefficient_mJ_per_K2_per_mol_of_atoms": 0.81, "density_g_per_cm3": 7.09, "volume_Å3_per_atom": 16.16, "magnetic_order": "ferromagnetic", "kind_of_order_is_decided_in_this_method": true, "net_moment_μB_per_formula_unit": 1.15, "formation_energy_with_spin_orbit_eV_per_atom": -0.578, "band_gap_with_spin_orbit_eV": 0.0, "states_at_fermi_level_with_spin_orbit_per_eV_per_atom": 0.34, "dimensions_of_bonding": 3, "is_polar": false, "nearest_neighbours_Å": {"Sc–Co": 2.69, "Sc–Pt": 2.76}, "neighbours": {"Sc1": "8 Co at 2.76 Å and 6 Sc (4 at 3.12 and 2 at 3.20 Å)", "Sc2": "4 Co at 2.75 Å, 4 Pt at 2.76 Å and 6 Sc (2 at 3.20 and 4 at 3.24 Å)", "Sc3": "6 Co (2 at 2.69 and 4 at 2.76 Å), 2 Pt at 2.83 Å and 6 Sc (2 at 3.12, 2 at 3.20 and 2 at 3.24 Å)", "Co1": "8 Sc (4 at 2.69 and 4 at 2.76 Å) and 6 Co (4 at 3.18 and 2 at 3.20 Å)", "Co2": "8 Sc (2 at 2.75 and 6 at 2.76 Å), 2 Pt at 3.17 Å and 4 Co (2 at 3.18 and 2 at 3.20 Å)", "Pt": "8 Sc (4 at 2.76 and 4 at 2.83 Å), 4 Co at 3.17 Å and 2 Pt at 3.20 Å"}, "lowest_mixture_of_other_formulas": [{"formula": "Sc6Co5Pt", "space_group": "Cmmm", "share_of_atoms": 0.75, "formation_energy_eV_per_atom": -0.493, "structure_is_from": "Alexandria"}, {"formula": "Sc2CoPt", "space_group": "Fm-3m", "share_of_atoms": 0.25, "formation_energy_eV_per_atom": -0.857, "structure_is_from": "the Materials Project"}], "energy_above_that_mixture_meV_per_atom": 2}, "structure": {"cell": {"a": 3.203, "b": 4.5, "c": 8.968}, "sites": [["Sc", "1a", 0, 0, 0], ["Sc", "1c", 0, 0, 0.5], ["Sc", "2r", 0, 0.5, 0.2403], ["Co", "1f", 0.5, 0.5, 0], ["Co", "2s", 0.5, 0, 0.251], ["Pt", "1h", 0.5, 0.5, 0.5]], "relaxed_in": "r²SCAN", "before_relaxation": {"source": "a calculated one from the Alexandria database", "space_group": "Pmmm", "cell": {"a": 3.2, "b": 4.488, "c": 8.919}, "sites": [["Sc", "1a", 0, 0, 0], ["Sc", "1c", 0, 0, 0.5], ["Sc", "2r", 0, 0.5, 0.2395], ["Co", "1f", 0.5, 0.5, 0], ["Co", "2s", 0.5, 0, 0.2497], ["Pt", "1h", 0.5, 0.5, 0.5]]}}, "notes_on_the_results": {"notes": ["The crystal lies 9 meV per atom above another structure of this formula, one built by analogy with a form of Sc₄Ni₃Pt, in space group R-3m. That structure has a formation energy of −0.591 eV per atom and 16.2 Å³ per atom, and is listed with 8 atoms in its primitive cell. On its own mesh of k-points, that structure's gap is zero in r²SCAN.", "The relaxed crystal is itself among the listed phases, one from Alexandria."]}, "run_times": {"relaxation_and_ground_state": ["The learned potential PET-OMat, first guess at the structure, which DFT may not use (8 atoms): 9 s on 4 vCPUs (Intel Xeon).", "r²SCAN single point, 3 runs (8 atoms, spin-polarised): from 25 s (72 k-points) to 5.4 min (324 k-points, light settings) on 4 vCPUs (AMD EPYC), summing to 6.6 min.", "r²SCAN single point, 2 runs (16 atoms, spin-polarised, light settings): 3.7 min (192 k-points) and 3.9 min (180 k-points) on 16 vCPUs (AMD EPYC).", "r²SCAN relaxation, 5 runs (spin-polarised): from 19 s (8 atoms, 288 k-points, 6 steps) to 60 s (16 atoms, 320 k-points, 5 steps) on 16 vCPUs (AMD EPYC), summing to 3.2 min.", "r²SCAN single point, 8 runs (8 atoms, light settings): from 12 s (324 k-points) to 35 s (360 k-points, spin-polarised) on 4 vCPUs (AMD EPYC), summing to 3.0 min.", "r²SCAN single point, 14 runs (spin-polarised): from 17 s (16 atoms, 180 k-points, light settings) to 42 s (16 atoms, 320 k-points) on 16 vCPUs (AMD EPYC), summing to 5.6 min.", "r²SCAN single point with band energies (8 atoms, 640 k-points, bands at 296 k-points, spin-polarised): 22 s on 16 vCPUs (AMD EPYC).", "r²SCAN single point with density of states (8 atoms, 180 k-points, 1,440-point k-mesh for the density of states, spin-polarised): 13 s on 16 vCPUs (AMD EPYC).", "r²SCAN+SOC single point with density of states (8 atoms, 180 k-points, 1,440-point k-mesh for the density of states): 2.3 min on 16 vCPUs (AMD EPYC).", "Together these used 5.8 vCPU-hours."]}}